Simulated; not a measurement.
{"formula": "CaLaCoO4", "space_group": "I4mm", "property": "electric field gradients and quadrupole couplings", "method": {"name": "r²SCAN+U (U = 2.3 eV on Co)", "program": "dft", "known_error": "In our tests on 74 crystals, none a known magnet or with a U, 83 quadrupole couplings lay typically 10% from the measured ones, but small ones can be far off, and in four salts with nearly degenerate d orbitals Fe's Mössbauer splittings were mostly 1.6 to 3 times too large."}, "notes": ["The gradients are for atoms at rest. Vzz is the tensor's principal value of largest size. A coupling is the size of eQVzz/h, for the isotope's tabulated quadrupole moment Q (Stone, IAEA, INDC(NDS)-0833, 2021). A site's number counts its element's sites in the structure's order.", "The remaining notes are on the crystal's structure and ground state.", "In a compound of low-spin Fe, Co or Ni without moments, the gap in r²SCAN+U can be too wide as well as too narrow."], "values": {"sites": {"Ca": {"Vzz_1e21_V_per_m2": -1.8, "asymmetry": 0.0, "isotope": "43Ca", "quadrupole_coupling_size_MHz": 1.78, "highest_NQR_line_MHz": 0.381}, "La": {"Vzz_1e21_V_per_m2": -10.9, "asymmetry": 0.0, "isotope": "139La", "quadrupole_coupling_size_MHz": 54.4, "highest_NQR_line_MHz": 11.6}, "Co": {"Vzz_1e21_V_per_m2": 0.27, "asymmetry": 0.0, "Vzz_axis": "along c (towards a neighbouring O)", "isotope": "59Co", "quadrupole_coupling_size_MHz": 2.76, "highest_NQR_line_MHz": 0.592}, "O1": {"Vzz_1e21_V_per_m2": 6.14, "asymmetry": 0.0, "isotope": "17O", "quadrupole_coupling_size_MHz": 3.8, "highest_NQR_line_MHz": 1.14}, "O2": {"Vzz_1e21_V_per_m2": 4.24, "asymmetry": 0.0, "isotope": "17O", "quadrupole_coupling_size_MHz": 2.62, "highest_NQR_line_MHz": 0.787}, "O3": {"Vzz_1e21_V_per_m2": 10.9, "asymmetry": 0.02, "isotope": "17O", "quadrupole_coupling_size_MHz": 6.73, "highest_NQR_line_MHz": 2.02}}}, "structure": {"cell": {"a": 3.758, "c": 12.005}, "sites": [["Ca", "2a", 0, 0, 0], ["La", "2a", 0, 0, 0.2791], ["Co", "2a", 0, 0, 0.6307], ["O", "2a", 0, 0, 0.4728], ["O", "2a", 0, 0, 0.8031], ["O", "4b", 0, 0.5, 0.1372]], "relaxed_in": "r²SCAN+U (U = 2.3 eV on Co)", "starting_structure": "a calculated one from the Alexandria database"}, "ground_state": {"method": "r²SCAN+U", "program": "dft", "energy_above_hull_meV_per_atom": 27, "magnetic_order": "none"}, "notes_on_the_results": {"notes": ["By Löwdin's projections, Co's d orbitals hold 7.25 electrons, and dxy + dx²−y² − (dxz + dyz)/2 − dz² is −0.06, with z along the axis of Vzz. These counts move charge from anions to cations, so they compare only between sites with like neighbours, and to about 0.03 electron. A positive imbalance makes Vzz more positive, but uneven p orbitals, which aren't counted, often outweigh it."]}, "run_times": {"this_property": ["r²SCAN+U single point with electric field gradients (7 atoms, 512 k-points): 15 s on 4 vCPUs (AMD EPYC).", "r²SCAN+U single point (7 atoms, 512 k-points): 20 s on 4 vCPUs (AMD EPYC).", "Together these used 2.3 vCPU-minutes."]}}